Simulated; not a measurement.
{"formula": "GeSe2", "space_group": "Fdd2", "property": "point defect", "of": {"defect": "F on Se's site", "site": ["Se", "16b", 0.0579, 0.1288, 0.6748]}, "method": {"name": "r²SCAN+rVV10 supercell at one k-point, searched from several starting structures in PBEsol, corrected for its size, and set against HSE06's band edges", "program": "VASP 6.6.1, with our DFT code for the band edges and the permittivity, and pydefect 0.10.1 for the correction", "known_error": "Twenty donors' levels were 0.15 eV from measured ones on average, but the seven deeper than 0.1 eV were 0.4 off and the worst 1.4; formation energies were 0.5 eV off for Schottky and Frenkel pairs, nearly all in halides, and a like calculation of neutral oxygen vacancies was 0.8 eV off."}, "notes": ["The remaining notes are on the crystal's structure and ground state.", "The gap in r²SCAN+rVV10 is typically 20 to 30% too narrow, by our tests."], "caution": "Some of these results are doubtful; see the notes after them.", "values": {"host_band_gap_eV": 2.48, "stable_charges": [1, 0, -1], "transition_levels": [{"charges": "+1/0", "above_valence_band_eV": 1.29, "below_conduction_band_eV": 1.19}, {"charges": "0/-1", "above_valence_band_eV": 1.38, "below_conduction_band_eV": 1.1}], "formation_energy_with_fermi_level_at_valence_band_top_eV": {"+1": -0.01, "0": 1.29, "-1": 2.67}, "formation_energy_with_fermi_level_in_mid_gap_eV": 1.23, "growth_for_these_energies": {"favours_the_defect": "most", "chemical_potentials_from_elements_at_0_K_eV": {"F": -3.3, "Se": -0.39}, "in_equilibrium_with": ["solid GeSe from Alexandria", "solid Ge₃F₈ from the Materials Project"]}, "unpaired_electrons": {"+1": 0, "0": 1, "-1": 0}, "capture_of_a_carrier": {"charge_before": 0, "captures": "hole", "zero_phonon_line_eV": 1.3, "relaxation_energy_eV": 0.71, "mean_phonon_energy_meV": 20, "huang_rhys_factor": 35.7, "classical_barrier_to_nonradiative_capture_eV": 0.12, "emission_peak_if_radiative_eV": 0.59, "emission_width_at_300_K_eV": 0.46}}, "structure": {"cell": {"a": 12.382, "b": 23.671, "c": 7.163}, "sites": [["Ge", "8a", 0, 0, 0], ["Ge", "16b", 0.1235, 0.1383, -0.0163], ["Se", "16b", 0.0484, 0.0746, 0.2051], ["Se", "16b", 0.0579, 0.1288, 0.6748], ["Se", "16b", 0.0866, 0.2306, 0.0891]], "relaxed_in": "r²SCAN+rVV10", "starting_structure": "a calculated one from the Materials Project"}, "ground_state": {"method": "r²SCAN+rVV10", "program": "our DFT code", "energy_above_hull_meV_per_atom": 11, "magnetic_order": "none"}, "notes_on_the_results": {"notes": ["Charges from +1 to −1 were calculated, in a supercell of 54 atoms whose images lie 12.4 Å apart. There, at one mean-value k-point, away from Γ, VASP relaxed eleven defect structures with PBEsol, and then, with r²SCAN+rVV10, the best at each charge that the defect held. A relaxation stops, often at its first step in the second functional, once it is predicted to gain under 4 meV more in the first or 8 meV in the second, and that gain is counted. One that runs out of steps may have up to 50 meV left. The size correction (after Kumagai and Oba) uses a static permittivity of 6.5 to 9.6 by axis. Of three sites it is on the one that is lowest at a charge of +1, by 0.03 and 0.17 eV in PBEsol. Its other charges were started only there, and on another site its levels may differ.", "Aligned by the mean electrostatic potential, HSE06's valence-band top lies 0.34 eV below r²SCAN+rVV10's, and its conduction-band bottom 0.31 eV above r²SCAN+rVV10's, whose gap is 1.83 eV with the supercell's settings. Unless it is said below, a deep level stays put while those edges move, so its depth changes by that edge's shift.", "At a charge of +1, it has 2 Ge at 1.92 to 2.11 Å, where Se had 2 Ge at 2.36 Å, and lies 0.7 Å off the site, and one Se atom has moved 1.0 Å off its site. At a charge of 0, with one unpaired electron and 69% of the atoms' spin on one Ge and two Se, it has 2 Ge at 1.79 to 2.46 Å, where Se had 2 Ge at 2.36 Å, and lies 0.7 Å off the site, and one Se atom has moved 0.8 Å off its site. At a charge of −1, it has 1 Ge at 1.80 Å, where Se had 2 Ge at 2.36 Å (of which 1 Ge is now 3.03 Å away), and lies 0.7 Å off the site, and one Ge atom has moved 0.7 Å towards the defect's site.", "At a charge of 0 the defect can capture a hole from the valence-band top, which frees 1.30 eV. The atoms then move, by 8.4 amu^½ Å in mass-weighted distance, and give 0.71 eV to phonons, so the emission peaks at 0.59 eV. Of that relaxation, 0.05 eV is the correction for the cell's size, mostly for the ions' polarisation beyond it. The motion and its forces are only those within the cell. By the forces that set off that motion, the phonons' mean energy is 20 meV, and so the Huang–Rhys factor is 36. That makes the band 0.28 eV wide at half its height in the cold, and 0.46 eV at 300 K. The two states' parabolas cross 0.12 eV up, which is the classical barrier to capture without light. Any error in HSE06's gap passes into these energies. Stiff modes rule the phonons' mean energy, so the Huang–Rhys factor is a lower bound. In our tests in GaN, this method's emission peaks were 0.15 to 0.9 eV too low.", "F₂ is taken as no richer than at 1000 K and 1 bar, and all else is at 0 K. With the Fermi level less than 0.01 eV above the valence-band top its energy is below zero, so it would form until it had pushed the Fermi level back.", "The charge 0 is stable by only 0.04 eV, which is within this method's error, so it may not be stable at all. Only the nearest neighbours are listed, so longer bonds may be left out. HSE06 often makes so wide a gap too narrow, by a few tenths of an eV or, in the widest, by over 2 eV, so levels may lie further from one edge or both than is given, and one just inside the true gap may be missed. The edges' error also passes into the formation energies of charged states, and of those with a shallow or localised carrier.", "The remaining notes are on the crystal's structure and ground state.", "The crystal lies 11 meV per atom above another structure of this formula, one from the Materials Project in space group I-42d."]}, "run_times": {"this_property": ["Our DFT code, r²SCAN single point, 2 runs (18 atoms): 23 s (21 k-points) and 60 s (81 k-points) on 4 vCPUs (Intel Xeon 6975P-C).", "Our DFT code, r²SCAN single point with band energies, 5 runs (18 atoms): from 23 s (21 k-points, bands at 10 k-points) to 1.7 min (63 k-points, bands at 4 k-points) on 4 vCPUs, summing to 4.9 min.", "Our DFT code, HSE06 single point with band energies (18 atoms, 21 k-points, bands at 3 k-points): 3.7 min on 16 vCPUs (AMD EPYC).", "Our DFT code, r²SCAN DFPT Γ-point phonons, permittivity and Born charges with their ground state (18 atoms, 32 k-points, further k-points of its own for the field's response): 9.2 min on 4 vCPUs (AMD EPYC).", "pydefect, finite-size charge corrections, 12 runs: 2 to 3 s each on 4 vCPUs, summing to 25 s.", "Its runs, timed or not, include those on the perfect crystal, and any on an element, but not those behind its hull of competing phases."]}}